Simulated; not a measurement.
{"formula": "SrAcGa3", "space_group": "Cmcm", "property": "plasma frequency and Fermi velocity", "method": {"name": "r²SCAN", "program": "The DFT code and BoltzTraP2 26.3.1", "known_error": "In our tests on 28 metals, its plasma frequencies missed the measured ones by 13% in the median and were mostly too high, most of all in the magnets Fe and FeSn, at 1.7 and 2.6 times the measured."}, "notes": ["BoltzTraP2 interpolated the bands from 927 irreducible k-points. The sums over the Fermi surface are at 300 K, without spin–orbit coupling. The plasma frequency is Drude's, unscreened. All electrons are taken to have one mean free path λ, which isn't calculated. Correlations that make electrons heavier are left out."], "values": {"plasma_frequency_eV": 2.55, "rms_fermi_velocity_1e5_m_per_s": 3.59, "resistivity_times_mean_free_path_1e-16_ohm_m2": 29.0, "lowest_plasma_frequency_eV": 0.95, "highest_plasma_frequency_eV": 3.14, "resistivity_times_mean_free_path_along_best_axis_1e-16_ohm_m2": 19.2, "resistivity_times_mean_free_path_along_worst_axis_1e-16_ohm_m2": 176}, "structure": {"cell": {"a": 4.695, "b": 27.298, "c": 4.382}, "sites": [["Sr", "4c", 0, 0.2022, 0.25], ["Ac", "4c", 0, 0.9305, 0.25], ["Ga", "4c", 0, 0.3343, 0.25], ["Ga", "4c", 0, 0.5235, 0.25], ["Ga", "4c", 0, 0.6162, 0.25]], "relaxed_in": "r²SCAN", "starting_structure": "a calculated one from the Alexandria database"}, "ground_state": {"method": "r²SCAN", "program": "dft", "energy_above_hull_meV_per_atom": 4, "magnetic_order": "none"}, "notes_on_the_results": {"notes": ["The plasma frequency is 3.14 eV along c, 2.96 along a and 0.95 along b, with a root mean square of 2.55. On their own k-mesh, these sums have 0.54 states per eV and atom at the Fermi level.", "The resistivity times λ is 19.2 × 10⁻¹⁶ Ω m² along c, 21.9 along a and 176 along b, with a harmonic mean of 29.0."]}, "run_times": {"this_property": ["r²SCAN single point with band energies, 7 runs (10 atoms, 168 k-points): from 12 s (bands at 65 k-points) to 2.2 min (bands at 927 k-points) on 16 vCPUs, summing to 7.1 min.", "BoltzTraP2, band interpolation and Boltzmann transport, 4 runs (10 atoms, 7 bands): from 2 s (65 irreducible k-points) to 5 s (927 irreducible k-points) on 4 vCPUs (AMD EPYC), summing to 12 s.", "Together these used 1.9 vCPU-hours."]}}